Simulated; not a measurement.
{"formula": "TiGe2O6", "space_group": "C2/c", "property": "point defect", "of": {"defect": "Sm on Ti's site"}, "method": {"name": "r²SCAN supercell at one k-point, searched from several starting structures in PBEsol, corrected for its size, and set against HSE06's band edges, with the 4f electrons of Sm held in the core, as many as Sm³⁺ has", "program": "VASP 6.6.1, with our DFT code for the band edges and the permittivity, and pydefect 0.10.1 for the correction", "known_error": "This sort of defect wasn't checked systematically, but donors' levels deeper than 0.1 eV were 0.4 eV from measured ones on average, and anion vacancies' 0.6 eV; any level at which the 4f shell of Sm gains or loses an electron is missing, and so is any charge that needs one; formation energies were 0.5 eV off for Schottky and Frenkel pairs, nearly all in halides, and a like calculation of neutral oxygen vacancies was 0.8 eV off."}, "notes": ["Charges from +1 to −1 were calculated, in a supercell of 72 atoms whose images lie 10.0 Å apart. There, at one mean-value k-point, away from Γ, VASP relaxed nine defect structures with PBEsol, and then, with r²SCAN, the best at each charge that the defect held. A relaxation stops, often at its first step in the second functional, once it is predicted to gain under 4 meV more in the first or 8 meV in the second, and that gain is counted. One that runs out of steps may have up to 50 meV left. The size correction (after Kumagai and Oba) uses a static permittivity of 9.3 to 13.0 by axis.", "Only the nearest neighbours are listed, so longer bonds may be left out.", "The remaining notes are on the crystal's structure and ground state.", "In a wide-gap oxide of Ti, V, Nb, Ta, Mo or W, the gap in r²SCAN is typically 0 to 15% below the measured edge of absorption, by our tests."], "caution": "Some of these results are doubtful; see the notes after them.", "structure": {"cell": {"a": 9.969, "b": 8.89, "c": 5.554, "beta": 109.84}, "sites": [["Ti", "4e", 0, 0.1019, 0.25], ["Ge", "8f", 0.2049, 0.4139, 0.2572], ["O", "8f", 0.1075, 0.0681, 0.6251], ["O", "8f", 0.1346, 0.5232, 0.4444], ["O", "8f", 0.1418, 0.23, 0.2448]], "relaxed_in": "r²SCAN", "starting_structure": "a calculated one from the Materials Project"}, "values": {"stable_charges": null, "transition_levels": null, "formation_energy_with_fermi_level_at_valence_band_top_eV": null, "formation_energy_with_fermi_level_in_mid_gap_eV": null}, "ground_state": {"method": "r²SCAN", "program": "our DFT code", "energy_above_hull_meV_per_atom": 51, "magnetic_order": "none"}, "notes_on_the_results": {"notes": ["The band edges are HSE06's, by our DFT code, 5.1 eV apart. Aligned by the mean electrostatic potential, HSE06's valence-band top lies 0.80 eV below r²SCAN's, and its conduction-band bottom 0.53 eV above r²SCAN's, whose gap is 3.80 eV with the supercell's settings. Unless it is said below, a deep level stays put while those edges move, so its depth changes by that edge's shift.", "The defect's levels aren't settled, since at a charge of +1 the whole cell rearranged. Started from the same rearrangement, the perfect supercell gains nothing that matters in PBEsol, so the rearrangement is the defect's own, and reaches too far for this cell.", "The study goes on without counting those runs of the defect, so none of the numbers below is settled. As the Fermi level rises through the gap, the defect's charge goes from 0 to −1. (0/−1) lies 1.60 eV above the valence-band top and 3.53 eV below the conduction-band bottom: its hole traps itself on a pair of O that were 2.71 Å apart. That comes from the closed shell's own orbital, counted from the band edge, which avoids the self-interaction that spreads such a carrier. This level moves with that edge, so HSE06's shift is no part of its depth.", "At a charge of −1, it has 6 O at 2.17 to 2.35 Å, where Ti had 6 O at 1.82 to 2.10 Å, and one O atom has moved 0.8 Å off its site. At a charge of 0 the defect has the trapped hole. It is shared by two O, which close from 2.71 to 2.33 Å and hold 55% and 30% of its orbital. Another bond of 2.29 Å, between one Ge and one O, shortens by 0.30 Å.", "Formation energy, not settled: 1.85 eV with the Fermi level in mid-gap (2.81 eV at the valence-band top and −0.72 eV at the conduction-band bottom), under the conditions of growth that favour the defect most, with chemical potentials, counted from the elements at 0 K, of −8.38 eV for Sm and −7.78 eV for Ti, in equilibrium with O₂ gas at 1000 K and 1 bar, solid TiO₂ from the Materials Project and solid Sm₂Ti₄O₁₁ (structure by analogy). Where the energy is below zero, the defect would form until it had moved the Fermi level. These energies put the crystal 51 meV per atom above its competing phases of other formulas, so it is taken as level with them, which narrows the chemical potentials' range or fixes them.", "At a charge of 0 the defect can capture an electron from the conduction-band bottom, which frees 3.53 eV. Its luminescence isn't settled, since its levels aren't, so these numbers are only for information. The atoms then move, by 6.5 amu^½ Å in mass-weighted distance, and give 1.49 eV to phonons, so the emission peaks at 2.03 eV. Of that relaxation, 0.35 eV is the correction for the cell's size, mostly for the ions' polarisation beyond it. The motion and its forces are only those within the cell. By the forces that set off that motion, the phonons' mean energy is 59 meV, and so the Huang–Rhys factor is 26. That makes the band 0.70 eV wide at half its height in the cold, and 0.77 eV at 300 K. The two states' parabolas cross 0.69 eV up, which is the classical barrier to capture without light. Any error in HSE06's gap passes into these energies.", "At a charge of +1 at least one starting structure didn't settle, or rearranged the whole cell, and is left out. The 4f electrons of Sm are held in the core, so any band edge, level or trapping that they would bring is left out.", "These further numbers aren't settled. A state at a charge of +1 isn't counted, since the whole cell rearranged. If it is counted, then by r²SCAN's own states, at +1, 0 and −1, without the trapped one, (+1/−1) lies 1.01 eV above the valence-band top.", "The remaining notes are on the crystal's structure and ground state.", "The crystal's relaxation moved far from the starting structure."]}, "run_times": {"this_property": ["Our DFT code, r²SCAN single point (18 atoms, 36 k-points): 6 s on 4 vCPUs (AMD EPYC).", "Our DFT code, HSE06 single point with band energies (18 atoms, 30 k-points, bands at 3 k-points): 42 s on 16 vCPUs (AMD EPYC).", "Our DFT code, r²SCAN single point with band energies (18 atoms, 90 k-points, bands at 4 k-points): 39 s on 4 vCPUs (AMD EPYC 7R43).", "Our DFT code, r²SCAN DFPT Γ-point phonons, permittivity and Born charges with their ground state (18 atoms, 36 k-points, further k-points of its own for the field's response): 60 s on 16 vCPUs (Intel Xeon).", "pydefect, finite-size charge corrections, 23 runs: 2 to 4 s each on 4 vCPUs, summing to 49 s.", "Its runs, timed or not, include those on the perfect crystal, and any on an element, but not those behind its hull of competing phases."]}}